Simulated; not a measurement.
{"material": "GaN with Zn on 8.33% of the cation sites and Ti on 8.33% of the cation sites, as a (0001) film at +2% biaxial strain", "series": ["GaN with 4 X on cation sites and 4 Ti on cation sites, in a cell of 48 formula units, as a film at +2% strain: the element X changes", "GaN with 4 Zn on cation sites and 4 Ti on cation sites, in a cell of 48 formula units, as a film: the strain changes", "GaN with 4 Zn on cation sites and 4 X on cation sites, in a cell of 48 formula units, as a film at +2% strain: the element X changes", "GaN with n Zn on cation sites and n Ti on cation sites, in a cell of 48 formula units, as a film at +2% strain: the number n changes"], "method": "Plane-wave PAW DFT in our DFT code, with static nuclei, in a neutral periodic cell of 48 formula units, Ga40Zn4Ti4N48. Structures were searched with the learned potential PET-MAD, which also proposed the steps, and relaxed on r²SCAN+rVV10's forces at the k-point (¼, ¼, ¼). Values in r²SCAN, PBEsol and LDA are each relaxed again in that functional, on its own lattice, and HSE06's are single points on the r²SCAN+rVV10 structures. Energies, gaps and charges are taken on four k-points that include Γ, after a search for lower electronic states, which also tries spin in the main method, and in the others if the gap is narrow. A gap is between the last filled and the first empty level there, a defect's included. The smooth cutoff is centred at 570 eV, or 510 eV in HSE06. The film is a bulk cell with no surfaces, whose plane is held at this strain from the same composition's stress-free wurtzite phase (positive is tensile). Its height is free. The cations are in one fixed quasi-random arrangement. Coordinations are Hoppe's effective ones, with their weighted bond lengths. The dopants' and vacancies' sites aren't searched again in the reversed state, so it can differ in energy. Uniform reversal is a climbing elastic band on which the columns of atoms along c are held in step. The atoms are otherwise free. A barrier is its top over the starting state. That top wasn't tested for a second unstable direction, so a lower way may lie beside it. The polarisation is half the charge that a reversal moves along c, by Berry phases. Those phases, and the images' and the reversed state's energies, are at (¼, ¼, ¼). The steepest slope is the field along c at which the band's own path would run downhill throughout. Nothing is relaxed in a field, so it only estimates the intrinsic coercive field. Real films switch by nuclei and moving walls, at lower fields. The free path holds no atoms, and its barrier depends on the cell's size. It was searched with PET-MAD, on which its way between the saddles rests. The other methods have only the saddle that is highest in the main one.", "known_errors": ["The checks against measurements give mean differences, for r²SCAN+rVV10 unless another method is named. Our marks were set beforehand. A value's is in brackets, and changes between compositions or stresses have to be within 50% of their size, with 80% going the right way.", "The polarisation, against the remanent one of AlScN, AlBN, AlYN, AlGdN, GaScN and ZnMgO films: 7% off on 15 values (mark 10%); the changes are 37% off; 6 of 6 go the right way. This met our marks.", "The steepest slope of a uniform reversal's energy against its polarisation, in stress-free cells, against alloy films' coercive fields: 4.0 times as large on 9 values (mark 50%). This missed our marks. In clamped AlScN it's 6 times. Films switch by nuclei and moving walls.", "That slope's relative changes, against those of coercive fields: the changes are 39% off; 12 of 14 go the right way. This met our marks.", "Barriers have no measured values. Other dopants weren't checked, nor the effects of vacancies.", "VASP's r²SCAN+rVV10 differs by 1% on 6 barriers (of 228 meV per formula unit on average).", "In undoped crystals, on 24 barriers (of 409 meV per formula unit on average), the differences from the RPA are 3% for r²SCAN+rVV10, 4% for r²SCAN, 8% for PBEsol, 4% for LDA and 2% for HSE06.", "The free path is searched twice, the second time harder, and the lower sound one is kept. ", "Our DFT code warns that the Berry phases' mesh is coarse, but 2×2×4 k-points changed 7 polarisations by 0.2% at most.", "Another quasi-random arrangement of the dopants changed 12 uniform barriers by 4% on average, and 19 meV per formula unit at most."], "starting_state": {"r²SCAN+rVV10": {"a_A": 3.26, "c_A": 5.112, "c_over_a": 1.568, "mean_u": 0.3837, "least_and_most_buckling_of_a_column_A": [0.55, 0.63], "volume_per_cation_site_A3": 23.52, "by_element": {"Ga": {"coordination": 4.0, "bond_A": 1.962, "bader_charge_e": 1.66}, "Zn": {"coordination": 4.0, "bond_A": 2.047, "bader_charge_e": 1.12}, "Ti": {"coordination": 3.9, "bond_A": 1.942, "bader_charge_e": 2.05}, "N": {"coordination": 3.9, "bond_A": 1.967, "bader_charge_e": -1.65}}, "mean_stress_in_the_plane_GPa": 7.7}, "gap_eV": {"r²SCAN+rVV10": 1.94, "HSE06": 2.85}}, "uniform_reversal": {"by the layered hexagonal structure": {"motion": "Each buckled layer flattens, and buckles the other way.", "barrier_meV_per_formula_unit": {"r²SCAN+rVV10": 371.2, "r²SCAN": 374.3, "PBEsol": 350.5, "LDA": 365.0, "HSE06": 381.1}, "polarisation_uC_per_cm2": {"r²SCAN+rVV10": 124.1, "r²SCAN": 123.8, "PBEsol": 123.9, "LDA": 126.2}, "steepest_slope_as_a_field_there_and_back_MV_per_cm": {"r²SCAN+rVV10": [29.8, 29.3], "r²SCAN": [30.1, 29.6], "PBEsol": [28.2, 27.7], "LDA": [29.7, 29.2]}, "reversed_state's_energy_meV_per_formula_unit": {"r²SCAN+rVV10": 1.1, "r²SCAN": 1.2, "PBEsol": 0.6, "LDA": 0.5}, "r²SCAN+rVV10": {"anions'_mean_travel_against_the_cations_A": 1.186, "effective_charge_of_an_anion_over_that_travel_e": -3.07, "images": {"charge_switched_uC_per_cm2": [0.0, 6.3, 17.1, 33.5, 57.3, 88.9, 123.5, 158.1, 190.0, 215.8, 233.2, 242.6, 248.2], "energy_meV_per_formula_unit": [0.0, 13.0, 49.0, 113.8, 216.8, 326.3, 371.2, 326.4, 216.8, 106.9, 41.0, 11.4, 1.1], "largest_force_left_eV_per_A": 0.03}}, "top": {"r²SCAN+rVV10": {"a_A": 3.26, "c_A": 4.798, "c_over_a": 1.472, "mean_u": 0.4993, "least_and_most_buckling_of_a_column_A": [0.0, 0.02], "volume_per_cation_site_A3": 22.08, "by_element": {"Ga": {"coordination": 3.3, "bond_A": 1.898, "bader_charge_e": 1.7}, "Zn": {"coordination": 3.1, "bond_A": 1.941, "bader_charge_e": 1.13}, "Ti": {"coordination": 3.9, "bond_A": 1.931, "bader_charge_e": 2.06}, "N": {"coordination": 3.3, "bond_A": 1.905, "bader_charge_e": -1.68}}, "mean_stress_in_the_plane_GPa": -8.2}, "gap_eV": {"r²SCAN+rVV10": 1.89, "HSE06": 2.81}}}}, "lowest_free_path_found": {"search": "PET-MAD relaxed 10 paths, towards 1 reversed state. The one that was kept, by its r²SCAN+rVV10 top, began as the route by the layered hexagonal structure, taken by single columns. It has 19 high summits in PET-MAD, of which r²SCAN+rVV10 refined 1.", "barrier_meV_per_formula_unit": {"r²SCAN+rVV10": 95.1, "r²SCAN": 90.3, "PBEsol": 88.7, "LDA": 94.6, "HSE06": 88.3}, "r²SCAN+rVV10": {"barrier_eV_per_cell": 4.56, "barrier_over_the_lowest_uniform_one": 0.26, "columns_at_the_top": {"under a fifth of the way": 13, "on their way": 1, "over four fifths of the way": 10}}, "top": {"r²SCAN+rVV10": {"a_A": 3.26, "c_A": 5.176, "c_over_a": 1.588, "mean_u": 0.4827, "least_and_most_buckling_of_a_column_A": [-0.66, 0.65], "volume_per_cation_site_A3": 23.81, "by_element": {"Ga": {"coordination": 3.9, "bond_A": 1.955, "bader_charge_e": 1.66}, "Zn": {"coordination": 3.9, "bond_A": 2.038, "bader_charge_e": 1.12}, "Ti": {"coordination": 4.0, "bond_A": 1.938, "bader_charge_e": 2.05}, "N": {"coordination": 3.9, "bond_A": 1.959, "bader_charge_e": -1.65}}, "mean_stress_in_the_plane_GPa": 5.7}, "gap_eV": {"r²SCAN+rVV10": 1.86, "HSE06": 2.75}}}, "changes": {"from": "GaN with Zn on 8.33% of the cation sites and Ti on 8.33% of the cation sites, as a (0001) film at 0% biaxial strain", "the barrier to uniform reversal by the layered hexagonal structure, in meV per formula unit": {"r²SCAN+rVV10": -95.3, "r²SCAN": -88.8, "PBEsol": -90.6, "LDA": -97.3, "HSE06": -90.7, "methods_agree_on_the_sign": "yes"}, "the barrier on the lowest free path found, in meV per formula unit": {"r²SCAN+rVV10": -10.7, "r²SCAN": -9.6, "PBEsol": -9.9, "LDA": -11.0, "HSE06": -9.1, "methods_agree_on_the_sign": "yes"}, "the polarisation that reverses by the layered hexagonal structure, in μC/cm²": {"r²SCAN+rVV10": -7.7, "r²SCAN": -7.4, "PBEsol": -7.7, "LDA": -8.1, "methods_agree_on_the_sign": "yes"}}, "r²SCAN+rVV10_structure_at_the_top_by_the_layered_hexagonal_structure": {"cell_A": [[9.779, 0.0, 0.0], [0.0, 11.291, 0.0], [0.0, 0.0, 9.597]], "fractional_positions": {"Ga": "0.0033 0.9987 0.9732; 0.1692 0.2474 0.9715; 0.0006 0.1653 0.2204; 0.1684 0.4143 0.2168; 0.9967 0.9985 0.4690; 0.1647 0.2487 0.4701; 0.0001 0.1662 0.7215; 0.1653 0.4137 0.7236; 0.0012 0.5005 0.9699; 0.1683 0.7519 0.9566; 0.0022 0.6685 0.2211; 0.1682 0.9185 0.2313; 0.9979 0.4998 0.4714; 0.1659 0.7506 0.4856; 0.9992 0.6665 0.7209; 0.1665 0.9206 0.7115; 0.3326 0.9998 0.9728; 0.4968 0.2507 0.9619; 0.3349 0.1656 0.2328; 0.4969 0.4136 0.2185; 0.5031 0.2497 0.4800; 0.3331 0.1634 0.7096; 0.3340 0.5016 0.9550; 0.4983 0.7504 0.9561; 0.4997 0.9202 0.2206; 0.5021 0.7521 0.4867; 0.5013 0.9209 0.7219; 0.8338 0.2503 0.9660; 0.6634 0.1650 0.2098; 0.6680 0.9998 0.4689; 0.8311 0.2478 0.4757; 0.6661 0.1637 0.7314; 0.8349 0.4163 0.7217; 0.6647 0.4997 0.9579; 0.8348 0.7495 0.9694; 0.8324 0.9198 0.2096; 0.6667 0.4994 0.4842; 0.8338 0.7521 0.4729; 0.6702 0.6688 0.7216; 0.8328 0.9190 0.7324", "Zn": "0.3352 0.9993 0.4700; 0.4998 0.4142 0.7256; 0.3333 0.6688 0.7232; 0.6645 0.9995 0.9723", "Ti": "0.3316 0.6670 0.2241; 0.3335 0.4997 0.4854; 0.8333 0.4147 0.2199; 0.6664 0.6673 0.2207", "N": "0.0003 0.0001 0.2201; 0.1665 0.2496 0.2233; 0.9976 0.1662 0.4681; 0.1641 0.4173 0.4695; 0.9990 0.0015 0.7216; 0.1655 0.2490 0.7178; 0.0002 0.1674 0.9734; 0.1684 0.4168 0.9697; 0.0019 0.4995 0.2203; 0.1679 0.7506 0.2238; 0.9990 0.6654 0.4653; 0.1621 0.9149 0.4692; 0.9993 0.4995 0.7206; 0.1620 0.7525 0.7182; 0.0023 0.6658 0.9761; 0.1662 0.9147 0.9734; 0.3324 0.0012 0.2072; 0.4995 0.2492 0.2223; 0.3333 0.1718 0.4724; 0.5010 0.4186 0.4590; 0.3328 0.9986 0.7354; 0.5005 0.2452 0.7193; 0.3332 0.1677 0.9696; 0.4977 0.4194 0.9826; 0.3308 0.4996 0.2353; 0.5008 0.7505 0.2221; 0.3348 0.6676 0.4529; 0.5036 0.9137 0.4672; 0.3285 0.4990 0.7027; 0.5061 0.7512 0.7208; 0.3327 0.6649 0.9897; 0.4967 0.9125 0.9747; 0.6675 0.0007 0.2339; 0.8330 0.2500 0.2180; 0.6678 0.1677 0.4690; 0.8321 0.4158 0.4558; 0.6690 0.0000 0.7067; 0.8334 0.2519 0.7237; 0.6663 0.1723 0.9715; 0.8330 0.4188 0.9856; 0.6658 0.4987 0.2212; 0.8334 0.7505 0.2186; 0.6676 0.6650 0.4557; 0.8340 0.9147 0.4692; 0.6724 0.5031 0.7211; 0.8344 0.7504 0.7234; 0.6657 0.6656 0.9863; 0.8376 0.9144 0.9720"}}, "run_times": ["one route's r²SCAN+rVV10 relaxations and elastic bands in our DFT code, with starts and steps from PET-MAD (96 atoms): 678 s on 8 vCPUs (AMD EPYC 9755).", "a search for paths with PET-MAD, and its r²SCAN+rVV10 saddles in our DFT code, 2 runs (96 atoms): 2,148 to 6,244 s each on 16 vCPUs (AMD EPYC 9755, Intel Xeon 6975P-C).", "r²SCAN+rVV10 single points in our DFT code, with a search for lower electronic states and Bader charges (96 atoms): 778 s on 8 vCPUs (AMD EPYC 9755).", "the phases, bands and saddle relaxed again in r²SCAN, in our DFT code, with steps from PET-MAD (96 atoms): 830 s on 8 vCPUs (AMD EPYC 9755).", "r²SCAN single points in our DFT code, with a search for lower electronic states (96 atoms): 359 s on 8 vCPUs (AMD EPYC 9755).", "the phases, bands and saddle relaxed again in PBEsol, in our DFT code, with steps from PET-MAD (96 atoms): 511 s on 8 vCPUs (AMD EPYC 9755).", "PBEsol single points in our DFT code, with a search for lower electronic states (96 atoms): 68 s on 8 vCPUs (AMD EPYC 9755).", "the phases, bands and saddle relaxed again in LDA, in our DFT code, with steps from PET-MAD (96 atoms): 520 s on 8 vCPUs (AMD EPYC 9755).", "LDA single points in our DFT code, with a search for lower electronic states (96 atoms): 67 s on 8 vCPUs (AMD EPYC 9755).", "HSE06 single points in our DFT code, with a search for lower electronic states (96 atoms): 32 s on one H100.", "r²SCAN+rVV10 single points in our DFT code, with a search for lower electronic states and Berry phases (96 atoms): 763 s on 8 vCPUs (AMD EPYC 9755).", "r²SCAN single points in our DFT code, with a search for lower electronic states and Berry phases (96 atoms): 531 s on 8 vCPUs (AMD EPYC 9755).", "PBEsol single points in our DFT code, with a search for lower electronic states and Berry phases (96 atoms): 209 s on 8 vCPUs (AMD EPYC 9755).", "LDA single points in our DFT code, with a search for lower electronic states and Berry phases (96 atoms): 167 s on 8 vCPUs (AMD EPYC 9755)."]}